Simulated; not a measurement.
{"formula": "Sr6Rh5O15", "space_group": "R32", "property": "Bader charges", "method": {"name": "r²SCAN, with Bader's analysis of the density", "program": "our DFT code", "known_error": "In our tests on over 100 crystals, our DFT code's and VASP's mean charges of an element differed by 0.01 e in the median, and by about 0.3 e at most, in perchlorates, where our DFT code's match a calculation with all the electrons."}, "notes": ["Sites are numbered by element in the order of the structure's list, and are given only where an element's atoms differ by 0.05 e or more.", "A Bader charge is not an oxidation state: in a salt it's usually smaller, and in an alloy it also counts how the atoms share the space.", "Our own script averages the atoms' charges, and gives any maximum of the density on a bond between two like atoms of a non-metal or metalloid to those atoms.", "The remaining notes are on the crystal's structure and ground state.", "r²SCAN can choose the wrong magnetic order, or give one to a crystal that really has none."], "caution": "The crystal's structure or ground state is in some doubt; see the notes after the results.", "values": {"mean_charges_e": {"Sr": 1.64, "Rh": 1.39, "O": -1.12}, "charges_of_unlike_sites_e": {"Rh1": 1.42, "Rh2": 1.39, "Rh3": 1.36, "O1": -1.13, "O2": -1.15, "O3": -1.08}, "mean_basin_volumes_Å3": {"Sr": 16.5, "Rh": 11.4, "O": 13.1}}, "structure": {"cell": {"a": 9.666, "c": 13.062}, "sites": [["Sr", "9d", 0.6443, 0, 0], ["Sr", "9e", 0.3187, 0, 0.5], ["Rh", "3a", 0, 0, 0], ["Rh", "6c", 0, 0, 0.2083], ["Rh", "6c", 0, 0, 0.4029], ["O", "9e", 0.8361, 0, 0.5], ["O", "18f", 0.0177, 0.1744, 0.6917], ["O", "18f", 0.043, 0.872, 0.1073]], "relaxed_in": "r²SCAN", "starting_structure": "a calculated one from the Materials Project"}, "ground_state": {"method": "r²SCAN", "program": "our DFT code", "energy_above_hull_meV_per_atom": 0, "magnetic_order": "antiferromagnetic"}, "notes_on_the_results": {"notes": ["The remaining notes are on the crystal's structure and ground state.", "In its magnetic order, a distortion shifts atoms by up to 0.04 Å, which is averaged out in the structure that is given.", "Without a U, the gap in r²SCAN of a compound with moments on an open d shell can be several times too narrow.", "The ground state leaves out spin–orbit coupling, which is strong on Rh, and can change or remove the moments, and with them the order and any gap."]}, "run_times": {"this_property": ["Our DFT code, r²SCAN single point with Bader charges (52 atoms, 64 k-points, spin-polarised): 2.4 min on 16 vCPUs (AMD EPYC)."]}}